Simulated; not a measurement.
{"formula": "MgAu2Sn", "space_group": "Cmcm", "property": "Mössbauer parameters", "of": {"nucleus": "119Sn"}, "method": {"name": "r²SCAN", "program": "dft", "known_error": "In our tests its isomer shifts missed 27 measured ones by 0.12 mm/s on average, and its splittings were typically a quarter off, and too large for tin(II)."}, "notes": ["The parameters are for atoms at rest. Velocities are for the γ ray of 23.87 keV. The splitting has the sign of eQVzz, for the excited level's tabulated quadrupole moment Q of −132 mb (Stone, IAEA, INDC(NDS)-0833, 2021).", "The isomer shift is against CaSnO₃ or SnO₂, from the density at the nucleus by a straight line that is fitted to the measured shifts of 27 sites. How well it ranks similar crystals hasn't been tested.", "Spin–orbit coupling is left out, which can move the gradients at and beside Au and Sn. In our tests it moved some heavy elements' by next to nothing, and Bi's in Bi₂Se₃ by over half."], "caution": "The crystal's structure or ground state is in some doubt; see the notes after the results.", "values": {"sites": {"Sn": {"isomer_shift_mm_per_s": 2.47, "quadrupole_splitting_mm_per_s": -0.65, "Vzz_1e21_V_per_m2": 7.23, "asymmetry": 0.7, "Vzz_axis": "along a"}}}, "structure": {"cell": {"a": 3.749, "b": 19.104, "c": 4.411}, "sites": [["Mg", "4c", 0, 0.0574, 0.25], ["Au", "4c", 0, 0.4462, 0.25], ["Au", "4c", 0, 0.6672, 0.25], ["Sn", "4c", 0, 0.8165, 0.25]], "relaxed_in": "r²SCAN", "starting_structure": "a calculated one from the Alexandria database"}, "ground_state": {"method": "r²SCAN", "program": "dft", "energy_above_hull_meV_per_atom": 66, "magnetic_order": "none"}, "notes_on_the_results": {"notes": ["By Löwdin's projections, Sn's valence shell holds 1.77 s and 2.86 p electrons, of which the p orbital along the axis of Vzz holds 0.84 electrons, and the two across it 1.01 each on average. These counts move charge from anions to cations, so they compare only between sites with like neighbours, and to about 0.03 electron. In our tests an imbalance of under 0.2 electron followed the gradient poorly. In a few test crystals an s electron was worth about +3.6 mm/s of shift, and a p electron −0.4.", "The remaining notes are on the crystal's structure and ground state.", "Learned potentials relaxed some other structures of this formula and put them higher, and DFT didn't calculate them, so one may still be lower."]}, "run_times": {"this_property": ["r²SCAN single point with electric field gradients, 2 runs (8 atoms): 8 s (1,296 k-points) and 19 s (2,340 k-points) on 16 vCPUs (AMD EPYC).", "r²SCAN single point (8 atoms, 560 k-points): 34 s on 4 vCPUs (AMD EPYC).", "Together these used 9.5 vCPU-minutes."]}}